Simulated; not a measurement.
{"material": "amorphous SiO₂/largely crystalline HfO₂ with an oxide layer of 50% Hg and 50% Yb", "family": "dipole layers between amorphous silica and largely crystalline hafnia", "design": {"dopant": "Yb", "codopant": "Hg", "share": 50}, "added_cations_1e14_per_cm2": {"Hg": 3.63, "Yb": 3.63}, "method": "Learned potentials made this structure. NEP89 quenched the two films, and PET-MAD relaxed them, and then, with every mass set to 25 u, melted the middle of the stack at 5000 K, held it at 3200 K for 4.5 ps, cooled it to 1400 K in 9 ps and then to 100 K, and relaxed it. r²SCAN in VASP at 420 eV (PAW, Γ point, dipole correction) then relaxed it for up to 12 steps, towards 0.12 eV/Å. Atoms tagged 0 stayed where the potentials put them, and those tagged 2 moved as one body. A threshold shift is the vacuum step of a blank, which is the same stack with a layer of HfO₂, less this stack's. The learned potential is poor for open 4f shells, so it melted Lu in place of Yb, and only the DFT relaxation tells the two apart. There Yb is trivalent, with its 4f electrons held in the core, so their levels are left out of the gap. Our DFT code has no PAW file of Eu, Gd or Yb with 4f in the core, so VASP calculated these cells. The undoped ones are our DFT code's.", "check_against_measurements": "This method missed its check: for six elements, differences between mean shifts were 0.32 V off, where 0.25 was allowed and predicting no change gives 0.44. That supports a large change's direction, and not its size. The other quantities are unchecked. No measured shift was compared for Hg. No measured shift was compared for Yb.", "limits": "There is no silicon channel, gate metal or fixed charge, and the layer was put at the interface by hand. The potentials have no explicit long-range electrostatics. PET-MAD's energies favour large dipoles more than r²SCAN's do, so it probably exaggerates differences between layers. The slab's free faces can set its gap. The melt's height is fixed by an assumed volume for each oxide, which the added thickness mostly repeats.", "note": "This is one small glass. Its step scatters from glass to glass by 0.6 to 1.2 V, depending on the layer, so only the mean of many is a prediction. A state's shares are of its weight inside VASP's PAW spheres, and another division would give other shares.", "zero_of_the_shifts": "The blank only adds HfO₂ to HfO₂, which should shift nothing, yet its vacuum step lies 0.26 ± 0.05 V from that of the stack with no layer, for an unknown cause. So the zero of these shifts is unsure by about that much, and those from the blank were mostly more negative than the measured ones.", "left_out_of_the_mean_because": "the gap was under 0.2 eV", "r2SCAN": {"vacuum_step_hafnia_less_silica_eV": -0.878, "slab_gap_eV": 0.034, "highest_filled_state_shares": {"O": 0.93, "Si": 0.0, "Hf": 0.05, "Yb": 0.01, "Hg": 0.01}, "lowest_empty_state_shares": {"O": 0.88, "Si": 0.0, "Hf": 0.03, "Yb": 0.03, "Hg": 0.05}, "threshold_shift_V": -0.782, "largest_force_left_eV_per_angstrom": 0.51, "dopants": {"Hg": {"effective_coordination_number": 1.9, "oxygen_bond_angstrom": 2.185, "share_of_its_oxygens_on_Si": 0.29, "share_of_its_oxygens_on_Hf": 0.71}, "Yb": {"effective_coordination_number": 5.49, "oxygen_bond_angstrom": 2.213, "share_of_its_oxygens_on_Si": 0.3, "share_of_its_oxygens_on_Hf": 0.78}}, "Si_O_Si_bridges": 44, "oxygens_on_one_Si": 8, "O_O_bonds": 0}, "structure_from_the_learned_potentials": {"cell_angstrom": [10.5, 10.5, 29.0], "elements": "O O O O O O Si O O O O Si O Si O O O O O O Si Si O O O Si O O Si Si O O Si O O O Si Si O O O Si O Si O Si O O O O O Si Si Si O O Si Si O Si O Si O Si O O O Si O O O Si O Hf Hf O O Hf O Hf Hf O O Hf O O Hf O O O O O Hf Hf Hf O O O O O O Hf O Hf O O O Hf O Hf O Hf Hf Hf O O Hf O O O O O O Hf O O O O O O O O Hf O O O Hf Hf O O Hf Hf O O Yb O O Yb O O Yb O O Hg Hg Hg O O Yb Hg O O", "tags": "011100101001001010101011100101000010110010110100011001110010010011011101122211221122222221111111222122221222111221111121211112221121122121222111111111111111111111", "positions_angstrom": [[5.513, 0.102, 5.626], [9.974, 0.726, 10.058], [0.897, 2.287, 14.282], [6.246, 7.142, 10.511], [1.048, 9.253, 6.39], [4.401, 6.578, 8.514], [4.319, 3.485, 9.776], [0.268, 1.223, 5.585], [6.196, 10.11, 12.722], [9.171, 1.807, 7.571], [7.974, 6.078, 5.457], [3.005, 1.46, 11.278], [6.774, 4.021, 6.435], [9.333, 6.546, 8.199], [8.691, 9.986, 11.748], [2.059, 8.61, 8.704], [0.843, 9.034, 10.903], [5.366, 3.629, 8.517], [9.607, 6.722, 9.786], [2.837, 3.448, 9.077], [5.052, 7.693, 9.529], [8.251, 4.642, 6.236], [4.337, 4.613, 10.926], [8.41, 5.633, 11.623], [4.475, 3.623, 13.553], [6.03, 10.327, 8.64], [4.247, 4.987, 6.472], [6.584, 0.191, 10.132], [10.263, 1.562, 8.724], [2.349, 9.111, 10.178], [8.074, 7.434, 7.644], [4.642, 2.486, 6.218], [9.298, 1.867, 5.951], [9.106, 3.44, 5.514], [0.499, 0.379, 12.602], [2.879, 0.58, 6.125], [7.225, 0.299, 11.667], [1.575, 6.183, 13.547], [4.71, 0.629, 8.1], [7.489, 8.835, 5.53], [3.045, 1.069, 12.869], [4.408, 0.924, 6.51], [0.323, 6.475, 12.458], [1.538, 0.958, 13.722], [7.22, 0.104, 7.587], [4.396, 4.919, 12.564], [5.75, 8.758, 8.403], [9.016, 5.047, 7.625], [2.831, 7.26, 6.569], [1.8, 2.548, 11.198], [2.734, 0.16, 10.38], [1.318, 0.357, 6.506], [1.547, 7.996, 7.296], [1.424, 3.568, 9.989], [3.01, 5.793, 12.808], [0.688, 4.863, 10.642], [7.268, 7.373, 6.211], [4.265, 6.544, 6.892], [7.436, 7.676, 12.933], [5.257, 3.793, 6.904], [1.049, 0.831, 8.042], [6.998, 6.557, 11.887], [5.643, 7.14, 6.25], [7.098, 10.354, 5.975], [4.393, 2.105, 10.706], [3.799, 8.313, 10.461], [0.276, 7.023, 7.579], [10.26, 10.238, 11.332], [5.871, 5.634, 12.611], [0.218, 3.049, 9.084], [8.124, 0.929, 5.313], [10.006, 5.911, 11.156], [7.003, 0.482, 15.009], [0.411, 1.821, 23.256], [0.411, 7.076, 23.254], [5.664, 2.974, 23.678], [1.136, 5.127, 14.661], [8.823, 3.188, 18.236], [9.165, 8.225, 23.679], [9.162, 9.661, 22.15], [2.816, 0.737, 16.657], [9.022, 9.213, 15.402], [2.156, 8.223, 23.68], [7.411, 7.077, 23.259], [7.411, 0.572, 21.67], [3.91, 0.571, 21.668], [2.161, 4.41, 22.158], [5.662, 8.225, 23.687], [9.162, 5.783, 23.628], [5.646, 4.969, 20.051], [7.017, 1.971, 18.339], [6.956, 7.372, 18.438], [0.417, 5.576, 19.363], [0.337, 0.08, 19.274], [6.099, 1.001, 16.749], [6.026, 2.842, 15.761], [7.415, 3.298, 21.863], [3.911, 5.823, 21.672], [0.414, 5.814, 21.675], [4.453, 0.618, 17.994], [0.413, 3.288, 21.865], [3.911, 7.074, 23.259], [5.658, 0.534, 23.624], [2.16, 9.658, 22.149], [4.478, 5.051, 17.629], [0.411, 8.538, 21.856], [2.164, 5.781, 23.629], [5.663, 4.414, 22.153], [9.896, 6.81, 16.47], [4.466, 4.068, 15.839], [5.741, 9.866, 20.036], [5.661, 9.662, 22.155], [9.165, 4.412, 22.157], [7.514, 5.798, 19.5], [2.19, 4.655, 20.065], [9.093, 4.426, 20.039], [3.921, 9.486, 19.136], [9.073, 9.647, 20.037], [2.159, 2.97, 23.686], [2.877, 2.925, 16.332], [3.912, 3.296, 21.868], [9.346, 6.873, 19.121], [9.347, 1.524, 19.316], [3.822, 5.681, 19.397], [5.388, 8.771, 15.45], [9.16, 0.531, 23.623], [3.912, 8.545, 21.87], [0.411, 0.564, 21.671], [1.259, 1.174, 17.873], [7.593, 4.708, 17.854], [7.41, 5.824, 21.675], [9.411, 2.586, 16.375], [7.52, 0.345, 19.508], [9.162, 2.973, 23.683], [5.659, 5.783, 23.627], [10.44, 9.194, 17.82], [7.412, 1.828, 23.252], [8.636, 8.109, 17.47], [7.41, 8.545, 21.868], [2.16, 0.529, 23.621], [3.91, 1.824, 23.254], [7.197, 8.942, 14.487], [7.393, 9.971, 17.651], [2.862, 9.26, 17.289], [1.239, 7.848, 16.745], [1.82, 6.579, 18.341], [4.677, 5.899, 15.207], [5.5, 7.012, 16.844], [1.762, 7.605, 14.384], [2.128, 9.764, 20.002], [5.475, 1.532, 13.752], [4.339, 7.559, 18.857], [7.279, 1.851, 12.252], [8.812, 5.488, 15.184], [9.446, 0.636, 15.829], [8.134, 3.523, 13.598], [1.831, 10.472, 14.974], [0.12, 4.225, 17.945], [0.88, 3.539, 16.008], [3.629, 8.392, 14.587], [7.396, 7.38, 15.881], [4.43, 0.837, 15.421]]}, "structure_after_r2SCAN": {"cell_angstrom": [10.5, 10.5, 29.0], "elements": "O O O O O O Si O O O O Si O Si O O O O O O Si Si O O O Si O O Si Si O O Si O O O Si Si O O O Si O Si O Si O O O O O Si Si Si O O Si Si O Si O Si O Si O O O Si O O O Si O Hf Hf O O Hf O Hf Hf O O Hf O O Hf O O O O O Hf Hf Hf O O O O O O Hf O Hf O O O Hf O Hf O Hf Hf Hf O O Hf O O O O O O Hf O O O O O O O O Hf O O O Hf Hf O O Hf Hf O O Yb O O Yb O O Yb O O Hg Hg Hg O O Yb Hg O O", "tags": "011100101001001010101011100101000010110010110100011001110010010011011101122211221122222221111111222122221222111221111121211112221121122121222111111111111111111111", "positions_angstrom": [[5.513, 0.102, 5.626], [9.923, 0.657, 10.002], [0.927, 2.484, 13.949], [6.287, 7.098, 10.433], [1.048, 9.253, 6.39], [4.401, 6.578, 8.514], [4.324, 3.498, 9.747], [0.268, 1.223, 5.585], [6.179, 10.031, 12.615], [9.171, 1.807, 7.571], [7.974, 6.078, 5.457], [3.006, 1.456, 11.176], [6.774, 4.021, 6.435], [9.333, 6.546, 8.199], [8.695, 9.896, 11.721], [2.059, 8.61, 8.704], [0.89, 9.019, 10.913], [5.366, 3.629, 8.517], [9.623, 6.762, 9.778], [2.837, 3.448, 9.077], [5.069, 7.686, 9.51], [8.251, 4.642, 6.236], [4.356, 4.678, 10.825], [8.445, 5.562, 11.53], [4.367, 3.663, 13.381], [6.03, 10.327, 8.64], [4.247, 4.987, 6.472], [6.597, 0.177, 10.103], [10.263, 1.562, 8.724], [2.383, 9.096, 10.166], [8.074, 7.434, 7.644], [4.642, 2.486, 6.218], [9.298, 1.867, 5.951], [9.106, 3.44, 5.514], [0.447, 0.426, 12.509], [2.879, 0.58, 6.125], [7.254, 0.226, 11.6], [1.66, 6.326, 13.432], [4.71, 0.629, 8.1], [7.489, 8.835, 5.53], [3.04, 1.052, 12.763], [4.408, 0.924, 6.51], [0.326, 6.477, 12.433], [1.505, 1.07, 13.549], [7.22, 0.104, 7.587], [4.396, 5.003, 12.438], [5.75, 8.758, 8.403], [9.016, 5.047, 7.625], [2.831, 7.26, 6.569], [1.792, 2.528, 11.138], [2.765, 0.156, 10.29], [1.318, 0.357, 6.506], [1.547, 7.996, 7.296], [1.424, 3.582, 9.959], [3.051, 5.936, 12.631], [0.729, 4.897, 10.598], [7.268, 7.373, 6.211], [4.265, 6.544, 6.892], [7.502, 7.625, 12.806], [5.257, 3.793, 6.904], [1.049, 0.831, 8.042], [7.055, 6.496, 11.778], [5.643, 7.14, 6.25], [7.098, 10.354, 5.975], [4.415, 2.134, 10.704], [3.831, 8.31, 10.46], [0.276, 7.023, 7.579], [10.253, 10.188, 11.272], [5.921, 5.595, 12.52], [0.191, 3.045, 9.11], [8.124, 0.929, 5.313], [10.033, 5.914, 11.116], [7.065, 0.501, 14.751], [0.29, 1.741, 22.868], [0.29, 6.996, 22.866], [5.543, 2.894, 23.289], [1.384, 5.345, 14.676], [8.74, 3.15, 17.9], [9.044, 8.145, 23.291], [9.041, 9.581, 21.762], [2.785, 0.776, 16.458], [9.091, 9.16, 15.131], [2.035, 8.143, 23.292], [7.29, 6.997, 22.871], [7.29, 0.491, 21.281], [3.789, 0.491, 21.279], [2.04, 4.33, 21.769], [5.541, 8.145, 23.298], [9.041, 5.703, 23.24], [5.522, 4.899, 19.665], [6.95, 1.923, 17.964], [6.876, 7.36, 18.223], [0.324, 5.544, 19.052], [0.243, 0.088, 19.004], [6.04, 0.886, 16.449], [5.868, 2.744, 15.452], [7.294, 3.218, 21.475], [3.79, 5.743, 21.284], [0.293, 5.734, 21.286], [4.4, 0.594, 17.723], [0.292, 3.208, 21.477], [3.79, 6.994, 22.87], [5.537, 0.453, 23.236], [2.039, 9.578, 21.761], [4.359, 5.065, 17.307], [0.29, 8.458, 21.468], [2.043, 5.701, 23.241], [5.542, 4.334, 21.765], [9.792, 6.872, 16.272], [4.406, 4.061, 15.54], [5.66, 9.805, 19.681], [5.54, 9.582, 21.767], [9.044, 4.332, 21.768], [7.405, 5.725, 19.164], [2.072, 4.59, 19.693], [8.982, 4.37, 19.675], [3.828, 9.462, 18.858], [8.942, 9.587, 19.638], [2.038, 2.89, 23.297], [2.849, 2.86, 16.048], [3.791, 3.216, 21.48], [9.252, 6.839, 18.854], [9.235, 1.501, 19.002], [3.684, 5.657, 19.082], [5.492, 8.866, 15.378], [9.039, 0.451, 23.235], [3.791, 8.465, 21.482], [0.29, 0.484, 21.283], [1.214, 1.181, 17.662], [7.507, 4.675, 17.5], [7.289, 5.744, 21.287], [9.406, 2.559, 16.067], [7.421, 0.342, 19.19], [9.041, 2.893, 23.294], [5.538, 5.703, 23.239], [10.41, 9.202, 17.547], [7.291, 1.747, 22.864], [8.586, 8.163, 17.366], [7.289, 8.465, 21.48], [2.039, 0.448, 23.233], [3.789, 1.743, 22.865], [7.251, 8.948, 14.284], [7.338, 9.929, 17.345], [2.829, 9.246, 16.997], [1.199, 7.901, 16.429], [1.706, 6.585, 18.045], [4.704, 5.923, 14.959], [5.45, 7.022, 16.651], [1.828, 7.821, 14.132], [2.008, 9.694, 19.661], [5.43, 1.588, 13.494], [4.227, 7.525, 18.571], [7.296, 1.778, 12.149], [8.642, 5.504, 14.969], [9.477, 0.603, 15.554], [8.247, 3.395, 13.442], [1.702, 10.613, 14.84], [0.006, 4.231, 17.624], [0.849, 3.614, 15.734], [3.688, 8.684, 14.42], [7.395, 7.381, 15.684], [4.389, 0.697, 15.117]]}, "run_times": ["melt and quench of 2 cells with the learned potential PET-MAD, 64 runs (162 atoms): 2,066 to 5,110 s each on 4 vCPUs (AMD EPYC, Intel Xeon).", "r²SCAN relaxation in VASP, 114 runs (162 atoms): 1,235 to 19,064 s each on 16 vCPUs (AMD EPYC, Intel Xeon).", "HSE06 single point in VASP, 3 runs (162 atoms): 1,603 to 1,974 s each on 16 vCPUs (AMD EPYC)."]}